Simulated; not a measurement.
{"material": "amorphous Co₇₅Zr₂₀P₅", "nominal_atomic_percent": {"Co": 75.0, "P": 5.0, "Zr": 20.0}, "how_its_cells_were_made": "The learned potential PET-OMat-S 1.0 cooled 4 melts of about 100 atoms (starting temperature 2000 K) at 21 to 23 K/ps, with its pressure corrected to DFT's, to 45% of their starting temperature, and then to 300 K in a few ps. VASP, in r²SCAN at one k-point, with collinear spin from a ferromagnetic start, then relaxed each glass's atoms and volume at 0 K. So fast a quench leaves more disorder than a real glass has, and the composition may really crystallise or unmix.", "cell": "Number 1 of 4. One cell's values scatter about the glass's.", "atoms_in_the_cell": {"Co": 75, "P": 5, "Zr": 20}, "structure": {"method": "A learned potential's quench, relaxed in r²SCAN by VASP.", "cubic_cell_side_angstrom": 10.931, "positions_angstrom": {"Co": [[10.51, 4.18, 1.94], [6.63, 6.84, 2.33], [8.14, 8.47, 1.7], [8.39, 9.3, 10.38], [1.24, 5.44, 4.85], [8.29, 1.32, 6.64], [1.26, 6.31, 9.73], [8.46, 5.23, 6.33], [10.02, 9.21, 3.1], [10.49, 6.65, 6.05], [3.82, 7.58, 6.28], [10.18, 7.53, 9.99], [0.12, 7.92, 7.93], [8.64, 0.09, 1.7], [1.8, 4.78, 2.75], [3.74, 3.81, 8.01], [5.98, 8.81, 6.09], [5.71, 5.77, 9.03], [4.15, 9.36, 9.99], [1.41, 4.41, 0.3], [7.17, 1.85, 8.72], [5.42, 7.23, 4.35], [8.57, 5.44, 2.27], [5.69, 3.24, 4.29], [4.49, 5.41, 2.88], [10.14, 5.71, 8.27], [3.81, 7.11, 10.07], [4.24, 2.24, 6.24], [1.62, 8.15, 6.07], [6.1, 0.47, 6.43], [6.46, 4.41, 2.02], [1.18, 3.77, 8.69], [4.59, 10.84, 2.42], [2.75, 6.2, 1.11], [0.56, 1.14, 9.12], [2.41, 8.22, 8.44], [5.19, 5.76, 0.55], [9.76, 5.03, 4.24], [4.75, 1.52, 8.51], [7.98, 9.92, 5.87], [2.67, 6.91, 3.65], [3.65, 3.86, 1.24], [9.45, 0.59, 10.35], [1.63, 5.84, 7.33], [2.48, 1.75, 7.85], [2.64, 2.43, 10.2], [3.04, 10.13, 0.97], [1.17, 10.17, 7.33], [4.82, 0.81, 4.54], [10.27, 9.05, 0.82], [0.4, 9.62, 9.57], [6.88, 5.19, 4.4], [2.52, 10.85, 9.44], [0.01, 2.63, 10.76], [5.16, 7.97, 8.17], [0.93, 10.16, 4.72], [10.79, 4.32, 6.39], [2.06, 3.5, 6.19], [3.25, 4.86, 9.98], [10.17, 4.97, 10.45], [2.2, 0.35, 3.08], [10.14, 9.07, 5.89], [2.47, 0.81, 5.43], [4.65, 0.62, 10.69], [6.12, 7.99, 10.41], [1.41, 2.56, 1.78], [7.18, 0.85, 10.72], [0.33, 3.09, 4.08], [1.57, 8.93, 2.42], [1.87, 8.39, 10.92], [6.19, 6.33, 6.53], [6.27, 9.95, 0.77], [7.18, 1.47, 4.52], [7.75, 4.73, 8.83], [8.35, 3.15, 3.31]], "P": [[9.07, 3.04, 5.54], [0.49, 7.84, 4.19], [3.73, 6.15, 8.02], [3.36, 1.57, 1.31], [10.14, 1.98, 2.11]], "Zr": [[8.51, 7.4, 4.35], [3.17, 2.78, 3.74], [8.41, 3.12, 0.45], [0.72, 0.19, 0.86], [6.71, 9.83, 3.5], [0.32, 1.61, 6.45], [4.42, 8.08, 1.69], [9.49, 2.98, 8.38], [3.96, 5.17, 5.48], [0.1, 6.7, 1.7], [7.94, 6.32, 10.83], [8.15, 7.51, 7.77], [6.46, 10.15, 8.74], [5.5, 3.39, 10.22], [9.61, 0.54, 4.21], [9.46, 10.48, 7.99], [6.07, 1.79, 2.05], [3.78, 10.26, 7.21], [6.45, 3.51, 6.9], [3.54, 9.31, 4.33]]}}, "density": {"method": "The volume that VASP's r²SCAN gave after the learned potential's quench.", "known_error": "Against 31 measured amorphous metals it was 3% high on average, and its root-mean-square error in a change was 9%.", "g_per_cm3": 8.14}}